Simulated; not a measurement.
{"formula": "C20H12CuN2O4", "space_group": "C2/c", "property": "Bader charges", "method": {"name": "r²SCAN+rVV10, with Bader's analysis of the density", "program": "our DFT code", "known_error": "In our tests on over 100 crystals, our DFT code's and VASP's mean charges of an element differed by 0.01 e in the median, and by about 0.3 e at most, in perchlorates, where our DFT code's match a calculation with all the electrons."}, "notes": ["Sites are numbered by element in the order of the structure's list, and are given only where an element's atoms differ by 0.05 e or more.", "A Bader charge is not an oxidation state: in a salt it's usually smaller, and in an alloy it also counts how the atoms share the space.", "Our own script averages the atoms' charges, and gives any maximum of the density on a bond between two like atoms of a non-metal or metalloid to those atoms.", "The remaining notes are on the crystal's structure and ground state.", "r²SCAN binds monovalent Cu in oxides too weakly against divalent Cu and the metal, by about 0.1 eV for each Cu atom in our test against measurement. So it makes Cu₂O unstable against CuO and Cu, though the real one is stable.", "Without a U, the gap in r²SCAN+rVV10 of a compound with moments on an open d shell can be several times too narrow.", "r²SCAN+rVV10 can choose the wrong magnetic order, or give one to a crystal that really has none."], "caution": "The crystal's structure or ground state is in some doubt; see the notes after the results.", "values": {"mean_charges_e": {"N": -1.32, "H": 0.09, "Cu": 1.15, "C": 0.26, "O": -1.23}, "charges_of_unlike_sites_e": {"H1": 0.09, "H2": 0.09, "H3": 0.05, "H4": 0.11, "H5": 0.11, "H6": 0.12, "C1": -0.03, "C2": -0.04, "C3": 0.47, "C4": -0.04, "C5": 0.58, "C6": -0.02, "C7": 0.0, "C8": 1.74, "C9": -0.01, "C10": -0.03, "O1": -1.2, "O2": -1.26}, "mean_basin_volumes_Å3": {"N": 12.4, "H": 6.1, "Cu": 10.4, "C": 10.3, "O": 16.7}}, "structure": {"cell": {"a": 13.092, "b": 11.524, "c": 12.188, "beta": 111.05}, "sites": [["N", "8f", 0.0955, 0.2374, 0.2201], ["H", "8f", 0.0136, 0.3376, 0.6622], ["H", "8f", 0.0208, 0.3564, 0.4651], ["H", "8f", 0.1076, 0.1879, 0.7978], ["H", "8f", 0.157, 0.1935, 0.3954], ["H", "8f", 0.2249, 0.0646, 0.9586], ["H", "8f", 0.206, 0.4442, 0.6253], ["Cu", "4e", 0, 0.3568, 0.25], ["C", "8f", 0.0321, 0.2921, 0.0175], ["C", "8f", 0.0359, 0.2802, 0.907], ["C", "8f", 0.0991, 0.2222, 0.1105], ["C", "8f", 0.1049, 0.1967, 0.8853], ["C", "8f", 0.1621, 0.1775, 0.3098], ["C", "8f", 0.1706, 0.1274, 0.9741], ["C", "8f", 0.1707, 0.1386, 0.0896], ["C", "8f", 0.175, 0.4892, 0.3203], ["C", "8f", 0.2382, 0.0985, 0.2975], ["C", "8f", 0.2423, 0.0766, 0.188], ["O", "8f", 0.0928, 0.4774, 0.2242], ["O", "8f", 0.1881, 0.4336, 0.4114]], "relaxed_in": "r²SCAN+rVV10", "starting_structure": "a measured one from the Crystallography Open Database"}, "ground_state": {"method": "r²SCAN+rVV10", "program": "our DFT code", "energy_above_hull_meV_per_atom": 228, "magnetic_order": "ferromagnetic", "kind_of_order_is_decided_in_this_method": false}, "notes_on_the_results": {"notes": ["The basins leave out 11% of the cell, where the density is under 0.001 electrons per bohr³.", "The remaining notes are on the crystal's structure and ground state.", "The crystal's relaxation moved far from the starting structure.", "Its cell's c ends 8% shorter than in the measured structure from which it began. The calculation leaves out thermal and zero-point expansion.", "The magnetic order is undecided, since the lowest states are too close to rank with confidence."]}, "run_times": {"this_property": ["Our DFT code, r²SCAN+rVV10 single point with Bader charges (78 atoms, 48 k-points, spin-polarised): 2.3 min on 16 vCPUs (AMD EPYC)."]}}